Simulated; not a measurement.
{"formula": "C18H14CuN8O8S2", "space_group": "P-1", "property": "magnetic ordering temperature, exchange couplings and magnons", "method": {"name": "r²SCAN+rVV10 fit to collinear orders' energies, with a classical Monte Carlo", "program": "The DFT code and UppASD 6.0.2", "known_error": "Our tests had too few crystals with such spins to give its error."}, "notes": ["These values belong to the calculated collinear order, which may well not be the real one, and another order would have others.", "The couplings are from the energies of collinear orders, with the relaxed crystal held. 12 runs were made, in cells of up to 102 atoms. The k-meshes have 12 points.", "This fit gave KCuF₃ five times its measured temperature, so with spins on Cu its temperatures may be far too high.", "The model leaves out anisotropy, which can hold a collinear order against a small gain.", "The Curie–Weiss temperature is much rougher than an ordering temperature, and can have the wrong sign where couplings compete.", "A coupling's neighbours are the number of such pairs that an atom of its first site has, on average.", "With the same couplings, quantum spins S would have mean-field and Curie–Weiss temperatures (S + 1)/S times as large as these classical ones.", "The remaining notes are on the crystal's structure and ground state.", "r²SCAN binds monovalent Cu in oxides too weakly against divalent Cu and the metal, by about 0.1 eV for each Cu atom in our test against measurement. So it makes Cu₂O unstable against CuO and Cu, though the real one is stable.", "Without a U, the gap in r²SCAN+rVV10 of a compound with moments on an open d shell can be several times too narrow.", "r²SCAN+rVV10 can choose the wrong magnetic order, or give one to a crystal that really has none."], "caution": "Some of these results are doubtful; see the notes after them.", "values": {"curie_temperature_K": null, "mean_field_temperature_K": null, "curie_weiss_temperature_K": -0.77, "model_keeps_the_order": false, "magnon_bandwidth_meV": null, "mean_spins_with_what_they_induce_μB": {"Cu": 1.0}, "chief_couplings": [{"pair": "Cu–Cu", "distance_Å": 6.32, "neighbours": 2, "J_meV": -0.03}, {"pair": "Cu–Cu", "distance_Å": 7.95, "neighbours": 2, "J_meV": -0.07}]}, "structure": {"cell": {"a": 6.318, "b": 7.949, "c": 10.889, "alpha": 72.01, "beta": 85.49, "gamma": 83.35}, "sites": [["Cu", "1a", 0, 0, 0], ["C", "2i", 0.0832, 0.4719, 0.6945], ["C", "2i", 0.1067, 0.453, 0.354], ["C", "2i", 0.1079, 0.748, 0.5151], ["C", "2i", 0.1892, 0.3043, 0.0324], ["C", "2i", 0.3344, 0.0159, 0.7286], ["C", "2i", 0.3329, 0.3733, 0.09], ["C", "2i", 0.3488, 0.829, 0.1391], ["C", "2i", 0.3529, 0.0232, 0.1247], ["C", "2i", 0.4959, 0.0949, 0.1813], ["O", "2i", 0.1463, 0.0187, 0.7735], ["O", "2i", 0.1931, 0.7938, 0.0848], ["O", "2i", 0.3987, 0.0866, 0.6137], ["O", "2i", 0.489, 0.7194, 0.1976], ["N", "2i", 0.0918, 0.2968, 0.4537], ["N", "2i", 0.1587, 0.8901, 0.4206], ["N", "2i", 0.2018, 0.1308, 0.0509], ["N", "2i", 0.4854, 0.27, 0.163], ["H", "2i", 0.0509, 0.9434, 0.3495], ["H", "2i", 0.0653, 0.3853, 0.9714], ["H", "2i", 0.1186, 0.3479, 0.7684], ["H", "2i", 0.2181, 0.2212, 0.5082], ["H", "2i", 0.2605, 0.5025, 0.3227], ["H", "2i", 0.3177, 0.9094, 0.4033], ["H", "2i", 0.3228, 0.5148, 0.0777], ["S", "2i", 0.2877, 0.5964, 0.6136]], "relaxed_in": "r²SCAN+rVV10", "starting_structure": "a measured one from the Crystallography Open Database"}, "ground_state": {"method": "r²SCAN+rVV10", "program": "dft", "energy_above_hull_meV_per_atom": 223, "magnetic_order": "ferromagnetic", "kind_of_order_is_decided_in_this_method": false}, "notes_on_the_results": {"notes": ["They are fitted to E = −Σ J e·e over pairs of unit vectors, so a positive J favours parallel spins. There are 3 couplings, out to 10.9 Å, which take in those of longer bonds. Of the couplings, 1 is too small to tell from none, and taken as none. The fit misses the energies by 0.00 meV per spin, where those energies span 0.20 meV per spin. One of the orders lies 0.20 meV per spin below the calculated order.", "All of one atom's couplings add up to: Cu −0.20 meV.", "Cooled in UppASD, the model ends in a spiral or canted state, 0.20 meV per spin below this order. In that state the Cu–Cu pairs at 6.32 Å that are parallel in this order have a mean cosine of −1.00, and the Cu–Cu pairs at 7.95 Å that are parallel in this order have a mean cosine of −1.00.", "In a classical Monte Carlo (UppASD) the cooled state orders at 0.31 K, against 0.77 K in mean field. Since that state isn't the collinear order that was calculated, neither of its temperatures is given as a value. In one direction its order has next to no stiffness, since its layers or chains are hardly coupled or since couplings cancel, and a lone layer or chain of such spins never quite orders. So the Monte Carlo's figure is only an estimate: the temperature at which the order spreads across the finite sample that was simulated, or across one of its layers. Whether and where the real crystal orders would depend on its anisotropy and on quantum fluctuations, which are left out.", "The remaining notes are on the crystal's structure and ground state.", "The magnetic order is undecided, since the lowest states are too close to rank with confidence."]}, "run_times": {"this_property": ["r²SCAN+rVV10 single point, 12 runs (102 atoms, 12 k-points, spin-polarised): 13 to 51 s each on 16 vCPUs, summing to 6.5 min.", "UppASD, classical Heisenberg Monte Carlo temperature scan with the model's ground state (1 spin and 2 couplings per cell, supercells of some thousands of spins): 79 s on 16 vCPUs (AMD EPYC).", "Together these used 2.1 vCPU-hours."]}}